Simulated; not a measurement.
{"formula": "Tl2S", "space_group": "R3", "property": "relaxed structure and ground state", "method": {"name": "r²SCAN", "program": "dft", "spin_orbit_shift_from": {"band gap": "r²SCAN+SOC", "formation energy": "r²SCAN+SOC"}, "in_general": "The crystal is relaxed with density functional theory in a plane-wave PAW code, using r²SCAN, a meta-GGA functional, with spin. DFT starts from a learned potential's guess (PET-MAD or PET-OMat) where that lies near the starting structure, and from the starting structure too where the guess goes far. A few collinear magnetic orders are tried wherever a moment survives, and the relaxation keeps the starting symmetry unless such an order lowers it. All this is at 0 K, for perfectly ordered crystals, without zero-point energy, spin–orbit coupling, a Hubbard U or long-range dispersion forces.", "caveats": ["The edges weren't searched for, so the gap with spin–orbit coupling may be narrower."]}, "values": {"volume_Å3_per_atom": 30.59, "density_g_per_cm3": 7.98, "formation_energy_eV_per_atom": -0.436, "cohesive_energy_eV_per_atom": 2.81, "band_gap_eV": 1.08, "least_direct_gap_eV": 1.33, "formation_energy_with_spin_orbit_eV_per_atom": -0.365, "band_gap_with_spin_orbit_eV": 0.96, "magnetic_order": "none"}, "structure": {"cell": {"a": 12.345, "c": 18.774}, "sites": [["Tl", "9b", 0.0819, 0.8752, 0], ["Tl", "9b", 0.0975, 0.565, 0.9845], ["Tl", "9b", 0.0968, 0.5672, 0.3163], ["Tl", "9b", 0.1989, 0.4287, 0.8435], ["Tl", "9b", 0.2082, 0.0832, 0.8275], ["Tl", "9b", 0.209, 0.0853, 0.4946], ["S", "3a", 0, 0, 0.1054], ["S", "3a", 0, 0, 0.3914], ["S", "3a", 0, 0, 0.7233], ["S", "9b", 0.0017, 0.6629, 0.1014], ["S", "9b", 0.0039, 0.3384, 0.7256]], "relaxed_in": "r²SCAN", "starting_structure": "a measured one from the Crystallography Open Database", "before_relaxation": {"space_group": "R3", "cell": {"a": 12.15, "c": 18.19}, "sites": [["Tl", "9b", 0.0773, 0.8743, 0], ["Tl", "9b", 0.0935, 0.562, 0.9812], ["Tl", "9b", 0.0948, 0.5679, 0.3122], ["Tl", "9b", 0.1986, 0.426, 0.8494], ["Tl", "9b", 0.2045, 0.0791, 0.8298], ["Tl", "9b", 0.2066, 0.0821, 0.496], ["S", "3a", 0, 0, 0.1146], ["S", "3a", 0, 0, 0.3859], ["S", "3a", 0, 0, 0.7187], ["S", "9b", 0.0025, 0.663, 0.105], ["S", "9b", 0.0099, 0.3425, 0.7248]]}}, "measured": ["Measured at an unlisted temperature: a = 12.150 Å and c = 18.190 Å (Giester et al., Journal of Solid State Chemistry, 2002; COD 9012277). The relaxed volume is 6.5% larger. In the measured cell, the relaxed fractional coordinates put every atom within 0.16 Å of its measured place. One Tl atom's 2 nearest Tl in the measured crystal lie at a mean of 3.49 Å, and in the relaxed one the same atoms lie at a mean of 3.67 Å. Either the calculation or the measurement may be at fault, since published coordinates are often much less sure than the cell."], "notes_on_the_results": {"notes": ["Relaxed Tl₂S: space group R3, 27 atoms in the primitive cell, 30.59 Å³ per atom, 7.98 g/cm³", "Neighbours: Tl1 and Tl5 have 3 S at 2.86 to 2.99 Å and 1 Tl at 3.63 to 3.64 Å [TlS₃, with angles of 88, 89, 91 and 92°]. Tl2 and Tl4 have 3 S at 2.88 to 3.04 Å and 3 Tl at 3.64 to 3.67 Å. Tl3 has 3 S (1 at 2.89, 1 at 2.90 and 1 at 3.07 Å) and 5 Tl at 3.63 to 3.80 Å. Tl6 has 3 S (1 at 2.86, 1 at 2.96 and 1 at 2.97 Å) [TlS₃ trigonal pyramid]. S1, S2, S3, S4 and S5 have 6 Tl at 2.86 to 3.07 Å [STl₆ octahedron, angles 74 to 107°].", "The strongest bonds, judged by their lengths, form layers, and the shortest contact between those is Tl–Tl at 3.66 Å.", "DFT ends in this structure both from the starting structure and from a learned potential's guess.", "Formation energy: −0.436 eV per atom, from hcp Tl (space group P6_3/mmc) and orthorhombic S₈ (space group Fddd).", "Magnetism: no moments survive from a start with parallel spins.", "Band gap (r²SCAN): 1.08 eV, indirect, from Γ to the zone-boundary point k = (0, 0.5, 1). The least direct gap is 1.33 eV, at a point near k = (0.04, 0.2, 0.39). Here k is in the reciprocal axes of the conventional cell.", "Band gap in r²SCAN, with spin–orbit coupling: 0.96 eV, against 1.08 eV without it. The edges weren't searched for, so the gap with it may be narrower. With it the least direct gap is 1.18 eV.", "In r²SCAN the coupling raises the formation energy by 0.071 eV per atom, to −0.365."]}, "run_times": {"this_calculation": ["The learned potential PET-MAD, first guess at the structure, which DFT may not use (27 atoms): 13 s on 4 vCPUs (AMD EPYC).", "r²SCAN single point, 2 runs (27 atoms, 3×3×3 k-mesh, spin-polarised): 12 to 13 s each on 16 vCPUs (AMD EPYC).", "r²SCAN single point (27 atoms, 3×3×3 k-mesh): 17 s on 4 vCPUs (AMD EPYC).", "r²SCAN relaxation, 5 runs (27 atoms): from 8 s (2×2×2 k-mesh, 6 steps) to 27 s (50 k-points, 6 steps) on 16 vCPUs (AMD EPYC), summing to 89 s.", "r²SCAN single point with band energies, 4 runs (27 atoms, 3×3×3 k-mesh): from 15 s (bands at 19 k-points) to 43 s (bands at 40 k-points) on 16 vCPUs, summing to 1.9 min.", "r²SCAN+SOC single point with band energies (27 atoms, 3×3×3 k-mesh, bands at 8 k-points): 39 s on 16 vCPUs (AMD EPYC).", "Together these used 74 vCPU-minutes."]}}